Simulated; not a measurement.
{"formula": "Li3PaZr2Se6", "space_group": "C2/m", "property": "band gap", "method": {"name": "HSE06, without phonons or spin–orbit coupling", "program": "dft", "known_error": "In our tests HSE06 left no gap in two magnets that are measured to have one of about 1 eV or more."}, "notes": ["The calculation keeps the crystal's symmetry, so it could miss a gap that needs orbitals or charges to order, or atoms to pair.", "The remaining notes are on the crystal's structure and ground state.", "Few compounds of Pa have been made, so a missing competing phase is likelier than usual.", "A partly filled 5f shell has several states in r²SCAN, and a calculation can end in one that is up to 0.1 eV per atom above the lowest, with another gap and another ranking of the magnetic orders. In our tests, r²SCAN's volumes for metals with moments on uranium, plutonium or americium ran from 6% too small to 15% too large.", "The ground state's moments on protactinium are the spins alone, without the orbital moments that spin–orbit coupling brings. The real moments on protactinium, and their order, may be quite different, and in many such metals they vanish.", "DFT can miss strong correlation in the 5f bands of protactinium, so the real states at the Fermi level may be quite different.", "r²SCAN can give a metal moments that are too large, or that the real one lacks, and can choose the wrong order."], "structure": {"cell": {"a": 6.675, "b": 11.563, "c": 7.019, "beta": 108.41}, "sites": [["Li", "2a", 0, 0, 0], ["Li", "4g", 0, 0.3302, 0], ["Pa", "2d", 0, 0.5, 0.5], ["Zr", "4h", 0, 0.1549, 0.5], ["Se", "4i", 0.2474, 0, 0.764], ["Se", "8j", 0.2467, 0.1735, 0.2503]], "relaxed_in": "r²SCAN", "starting_structure": "a calculated one from the Alexandria database"}, "values": {"band_gap_eV": 0.0}, "ground_state": {"method": "r²SCAN", "program": "dft", "energy_above_hull_meV_per_atom": 37, "band_gap_eV": 0.0, "band_gap_with_spin_orbit_eV": 0.0, "magnetic_order": "antiferromagnetic"}, "run_times": {"this_property": ["HSE06 single point with band energies, 2 runs (24 atoms, 36 k-points, bands at 8 k-points, spin-polarised): 20 to 35 min each on 32 vCPUs (Intel Xeon).", "PBEsol+U single point, 3 runs (24 atoms, 9 k-points, spin-polarised): 19 to 35 s each on 4 vCPUs (Intel Xeon), summing to 74 s.", "PBEsol+U search for the lowest filling of the orbitals (24 atoms, 9 k-points, spin-polarised, light settings): 77 s on 4 vCPUs (Intel Xeon).", "HSE06 single point with band energies, with its SCF unconverged, 4 runs (24 atoms, 36 k-points, bands at 8 k-points, spin-polarised): 9.6 to 16 min each on 32 vCPUs (Intel Xeon), summing to 48 min.", "Together these used 55 vCPU-hours."]}}